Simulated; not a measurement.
{"formula": "Ba2NdAlO5", "space_group": "P2_1", "property": "shifts of the vibrations at Γ with pressure", "method": {"name": "harmonic modes at Γ, from force constants by perturbation theory in r²SCAN, in cells with 2% less and more volume, with the shape and atoms relaxed", "program": "Our DFT code, with our own scripts for the modes and their slopes", "known_error": "In our tests on 14 insulators without moments, half of 62 measured slopes, all under 10 cm⁻¹ per GPa, were met within 0.4, and nine in ten within 1.1."}, "notes": ["A Grüneisen parameter is −d ln ν/d ln V, and a slope is that times the frequency over the bulk modulus, both at zero pressure and 0 K.", "Under 50 cm⁻¹ neither a Grüneisen parameter nor a slope counts as a value, since a small error in the forces can change them much.", "In our tests, two codes' Grüneisen parameters differed by up to 0.15 for lines above 170 cm⁻¹, and mostly by up to 0.4 for those from 90 to 150, and none under 90 was compared. For a line near 90 cm⁻¹ that pressure softens fast, they were −5.9 and −4.4.", "Polar modes are taken at their transverse frequencies.", "The cell's angles change too, so the axes' changes needn't add up to the volume's.", "Our tests of these vibrations against measurement had no crystal with a partly filled 4f shell in the core.", "The remaining notes are on the crystal's structure and ground state.", "Nd is calculated as trivalent, with its 4f electrons held in the core, so their moment and levels are left out. Its PAW file is pslibrary's, regenerated with an added f projector that was set by agreement with VASP.", "The gap in r²SCAN is usually too narrow, but the 4f levels that are left out, above all Pr's and Tb's, can really lie inside a wide gap, and make the real one narrower still."], "structure": {"cell": {"a": 7.371, "b": 6.145, "c": 7.567, "beta": 118.19}, "sites": [["Ba", "2a", 0.1379, 0, 0.3967], ["Ba", "2a", 0.2984, 0.5027, 0.1448], ["Nd", "2a", 0.4048, 0.4981, 0.6703], ["Al", "2a", 0.17, 0.9837, 0.8349], ["O", "2a", 0.0904, 0.5221, 0.3501], ["O", "2a", 0.2193, 0.016, 0.0862], ["O", "2a", 0.2305, 0.7143, 0.7981], ["O", "2a", 0.3156, 0.1716, 0.7759], ["O", "2a", 0.4988, 0.7655, 0.5144]], "relaxed_in": "r²SCAN", "starting_structure": "a calculated one from the Materials Project"}, "values": {"highest_mode_slope_cm-1_per_GPa": 9.9, "highest_mode_gruneisen_parameter": 0.87, "least_gruneisen_parameter_of_modes_from_50_cm-1": -1.15, "modes": [{"frequency_cm-1": 48, "symmetry": "A", "allowed_in": "Raman and infrared", "gruneisen_parameter": null, "slope_cm-1_per_GPa": null, "kinetic_energy_and_motion": "Ba 63%, O 36%"}, {"frequency_cm-1": 52, "symmetry": "A", "allowed_in": "Raman and infrared", "gruneisen_parameter": 5.8, "slope_cm-1_per_GPa": 4.6, "kinetic_energy_and_motion": "Ba 65%, Nd 20%"}, {"frequency_cm-1": 55, "symmetry": "B", "allowed_in": "Raman and infrared", "gruneisen_parameter": 2.8, "slope_cm-1_per_GPa": 2.4, "kinetic_energy_and_motion": "Ba 85%"}, {"frequency_cm-1": 63, "symmetry": "A", "allowed_in": "Raman and infrared", "gruneisen_parameter": 2.5, "slope_cm-1_per_GPa": 2.3, "kinetic_energy_and_motion": "Ba 64%, Nd 19%, O 16%"}, {"frequency_cm-1": 63, "symmetry": "B", "allowed_in": "Raman and infrared", "gruneisen_parameter": 5.8, "slope_cm-1_per_GPa": 5.6, "kinetic_energy_and_motion": "Ba 87%"}, {"frequency_cm-1": 72, "symmetry": "A", "allowed_in": "Raman and infrared", "gruneisen_parameter": 2.2, "slope_cm-1_per_GPa": 2.4, "kinetic_energy_and_motion": "Ba 89%"}, {"frequency_cm-1": 82, "symmetry": "B", "allowed_in": "Raman and infrared", "gruneisen_parameter": -1.0, "slope_cm-1_per_GPa": -1.2, "kinetic_energy_and_motion": "Ba 60%, O 31%"}, {"frequency_cm-1": 85, "symmetry": "B", "allowed_in": "Raman and infrared", "gruneisen_parameter": 0.4, "slope_cm-1_per_GPa": 0.6, "kinetic_energy_and_motion": "Ba 64%, Nd 19%, O 16%"}, {"frequency_cm-1": 89, "symmetry": "A", "allowed_in": "Raman and infrared", "gruneisen_parameter": 1.0, "slope_cm-1_per_GPa": 1.4, "kinetic_energy_and_motion": "Ba 46%, O 40%"}, {"frequency_cm-1": 103, "symmetry": "A", "allowed_in": "Raman and infrared", "gruneisen_parameter": 1.4, "slope_cm-1_per_GPa": 2.2, "kinetic_energy_and_motion": "Ba 47%, Nd 24%, O 24%"}, {"frequency_cm-1": 117, "symmetry": "B", "allowed_in": "Raman and infrared", "gruneisen_parameter": 0.5, "slope_cm-1_per_GPa": 0.9, "kinetic_energy_and_motion": "Ba 58%, Nd 22%, O 16%"}, {"frequency_cm-1": 122, "symmetry": "A", "allowed_in": "Raman and infrared", "gruneisen_parameter": 0.4, "slope_cm-1_per_GPa": 0.7, "kinetic_energy_and_motion": "Ba 48%, Nd 38%"}, {"frequency_cm-1": 127, "symmetry": "A", "allowed_in": "Raman and infrared", "gruneisen_parameter": -0.4, "slope_cm-1_per_GPa": -0.8, "kinetic_energy_and_motion": "O 52%, Ba 45%"}, {"frequency_cm-1": 130, "symmetry": "B", "allowed_in": "Raman and infrared", "gruneisen_parameter": 0.4, "slope_cm-1_per_GPa": 0.9, "kinetic_energy_and_motion": "Ba 39%, Nd 35%, O 24%"}, {"frequency_cm-1": 144, "symmetry": "A", "allowed_in": "Raman and infrared", "gruneisen_parameter": 0.0, "slope_cm-1_per_GPa": -0.1, "kinetic_energy_and_motion": "O 57%, Ba 20%, Nd 19%"}, {"frequency_cm-1": 145, "symmetry": "B", "allowed_in": "Raman and infrared", "gruneisen_parameter": 1.2, "slope_cm-1_per_GPa": 2.8, "kinetic_energy_and_motion": "O 69%, Ba 17%"}, {"frequency_cm-1": 146, "symmetry": "B", "allowed_in": "Raman and infrared", "gruneisen_parameter": 1.4, "slope_cm-1_per_GPa": 3.2, "kinetic_energy_and_motion": "O 43%, Ba 28%, Nd 28%"}, {"frequency_cm-1": 154, "symmetry": "A", "allowed_in": "Raman and infrared", "gruneisen_parameter": -0.2, "slope_cm-1_per_GPa": -0.4, "kinetic_energy_and_motion": "O 82%"}, {"frequency_cm-1": 163, "symmetry": "B", "allowed_in": "Raman and infrared", "gruneisen_parameter": 1.0, "slope_cm-1_per_GPa": 2.5, "kinetic_energy_and_motion": "O 71%"}, {"frequency_cm-1": 175, "symmetry": "B", "allowed_in": "Raman and infrared", "gruneisen_parameter": -1.15, "slope_cm-1_per_GPa": -3.1, "kinetic_energy_and_motion": "O 67%, Ba 17%"}, {"frequency_cm-1": 175, "symmetry": "A", "allowed_in": "Raman and infrared", "gruneisen_parameter": 1.04, "slope_cm-1_per_GPa": 2.8, "kinetic_energy_and_motion": "O 54%, Nd 32%"}, {"frequency_cm-1": 181, "symmetry": "A", "allowed_in": "Raman and infrared", "gruneisen_parameter": 0.31, "slope_cm-1_per_GPa": 0.9, "kinetic_energy_and_motion": "Nd 51%, O 39%"}, {"frequency_cm-1": 189, "symmetry": "B", "allowed_in": "Raman and infrared", "gruneisen_parameter": 0.34, "slope_cm-1_per_GPa": 1.0, "kinetic_energy_and_motion": "Nd 51%, O 35%"}, {"frequency_cm-1": 206, "symmetry": "B", "allowed_in": "Raman and infrared", "gruneisen_parameter": 1.18, "slope_cm-1_per_GPa": 3.7, "kinetic_energy_and_motion": "O 75%, Nd 16%; turns AlO₄ groups"}, {"frequency_cm-1": 210, "symmetry": "A", "allowed_in": "Raman and infrared", "gruneisen_parameter": 1.18, "slope_cm-1_per_GPa": 3.8, "kinetic_energy_and_motion": "O 49%, Nd 27%, Ba 17%"}, {"frequency_cm-1": 220, "symmetry": "A", "allowed_in": "Raman and infrared", "gruneisen_parameter": 1.19, "slope_cm-1_per_GPa": 4.0, "kinetic_energy_and_motion": "O 70%, Al 21%; shifts AlO₄ groups"}, {"frequency_cm-1": 222, "symmetry": "B", "allowed_in": "Raman and infrared", "gruneisen_parameter": 0.95, "slope_cm-1_per_GPa": 3.2, "kinetic_energy_and_motion": "O 60%, Nd 23%"}, {"frequency_cm-1": 244, "symmetry": "A", "allowed_in": "Raman and infrared", "gruneisen_parameter": 0.49, "slope_cm-1_per_GPa": 1.8, "kinetic_energy_and_motion": "O 78%"}, {"frequency_cm-1": 262, "symmetry": "B", "allowed_in": "Raman and infrared", "gruneisen_parameter": -0.01, "slope_cm-1_per_GPa": -0.1, "kinetic_energy_and_motion": "O 94%"}, {"frequency_cm-1": 265, "symmetry": "A", "allowed_in": "Raman and infrared", "gruneisen_parameter": 0.48, "slope_cm-1_per_GPa": 1.9, "kinetic_energy_and_motion": "O 89%"}, {"frequency_cm-1": 281, "symmetry": "B", "allowed_in": "Raman and infrared", "gruneisen_parameter": 0.46, "slope_cm-1_per_GPa": 2.0, "kinetic_energy_and_motion": "O 94%"}, {"frequency_cm-1": 292, "symmetry": "A", "allowed_in": "Raman and infrared", "gruneisen_parameter": 0.29, "slope_cm-1_per_GPa": 1.3, "kinetic_energy_and_motion": "O 97%; bends AlO₄ groups"}, {"frequency_cm-1": 314, "symmetry": "A", "allowed_in": "Raman and infrared", "gruneisen_parameter": 0.37, "slope_cm-1_per_GPa": 1.8, "kinetic_energy_and_motion": "O 92%; bends AlO₄ groups"}, {"frequency_cm-1": 337, "symmetry": "B", "allowed_in": "Raman and infrared", "gruneisen_parameter": 0.23, "slope_cm-1_per_GPa": 1.2, "kinetic_energy_and_motion": "O 97%; bends AlO₄ groups"}, {"frequency_cm-1": 379, "symmetry": "B", "allowed_in": "Raman and infrared", "gruneisen_parameter": 0.42, "slope_cm-1_per_GPa": 2.4, "kinetic_energy_and_motion": "O 94%; bends AlO₄ groups"}, {"frequency_cm-1": 414, "symmetry": "B", "allowed_in": "Raman and infrared", "gruneisen_parameter": 0.58, "slope_cm-1_per_GPa": 3.7, "kinetic_energy_and_motion": "O 65%, Al 33%; bends AlO₄ groups"}, {"frequency_cm-1": 416, "symmetry": "A", "allowed_in": "Raman and infrared", "gruneisen_parameter": 0.23, "slope_cm-1_per_GPa": 1.4, "kinetic_energy_and_motion": "O 61%, Al 37%; bends AlO₄ groups"}, {"frequency_cm-1": 423, "symmetry": "B", "allowed_in": "Raman and infrared", "gruneisen_parameter": 0.32, "slope_cm-1_per_GPa": 2.1, "kinetic_energy_and_motion": "O 69%, Al 30%; bends AlO₄ groups"}, {"frequency_cm-1": 437, "symmetry": "B", "allowed_in": "Raman and infrared", "gruneisen_parameter": 0.27, "slope_cm-1_per_GPa": 1.8, "kinetic_energy_and_motion": "O 62%, Al 35%; bends AlO₄ groups"}, {"frequency_cm-1": 440, "symmetry": "A", "allowed_in": "Raman and infrared", "gruneisen_parameter": 0.24, "slope_cm-1_per_GPa": 1.6, "kinetic_energy_and_motion": "O 69%, Al 29%; bends AlO₄ groups"}, {"frequency_cm-1": 456, "symmetry": "A", "allowed_in": "Raman and infrared", "gruneisen_parameter": 0.3, "slope_cm-1_per_GPa": 2.1, "kinetic_energy_and_motion": "O 76%, Al 22%; bends AlO₄ groups"}, {"frequency_cm-1": 457, "symmetry": "A", "allowed_in": "Raman and infrared", "gruneisen_parameter": 0.97, "slope_cm-1_per_GPa": 6.7, "kinetic_energy_and_motion": "O 95%; stretches Nd–O"}, {"frequency_cm-1": 541, "symmetry": "B", "allowed_in": "Raman and infrared", "gruneisen_parameter": 0.97, "slope_cm-1_per_GPa": 8.0, "kinetic_energy_and_motion": "O 84%; stretches Nd–O"}, {"frequency_cm-1": 683, "symmetry": "A", "allowed_in": "Raman and infrared", "gruneisen_parameter": 0.97, "slope_cm-1_per_GPa": 10.1, "kinetic_energy_and_motion": "O 65%, Al 35%; stretches Al–O antisymmetrically"}, {"frequency_cm-1": 693, "symmetry": "B", "allowed_in": "Raman and infrared", "gruneisen_parameter": 0.73, "slope_cm-1_per_GPa": 7.7, "kinetic_energy_and_motion": "O 94%; stretches Al–O"}, {"frequency_cm-1": 701, "symmetry": "A", "allowed_in": "Raman and infrared", "gruneisen_parameter": 0.78, "slope_cm-1_per_GPa": 8.3, "kinetic_energy_and_motion": "O 76%, Al 24%; stretches Al–O"}, {"frequency_cm-1": 706, "symmetry": "A", "allowed_in": "Raman and infrared", "gruneisen_parameter": 1.1, "slope_cm-1_per_GPa": 11.9, "kinetic_energy_and_motion": "O 63%, Al 37%; stretches Al–O antisymmetrically"}, {"frequency_cm-1": 709, "symmetry": "B", "allowed_in": "Raman and infrared", "gruneisen_parameter": 1.06, "slope_cm-1_per_GPa": 11.5, "kinetic_energy_and_motion": "O 61%, Al 39%; stretches Al–O antisymmetrically"}, {"frequency_cm-1": 715, "symmetry": "B", "allowed_in": "Raman and infrared", "gruneisen_parameter": 0.93, "slope_cm-1_per_GPa": 10.2, "kinetic_energy_and_motion": "O 60%, Al 40%; stretches Al–O antisymmetrically"}, {"frequency_cm-1": 733, "symmetry": "A", "allowed_in": "Raman and infrared", "gruneisen_parameter": 0.94, "slope_cm-1_per_GPa": 10.6, "kinetic_energy_and_motion": "O 74%, Al 26%; stretches Al–O"}, {"frequency_cm-1": 752, "symmetry": "B", "allowed_in": "Raman and infrared", "gruneisen_parameter": 0.87, "slope_cm-1_per_GPa": 9.9, "kinetic_energy_and_motion": "O 75%, Al 25%; stretches Al–O antisymmetrically"}], "bulk_modulus_GPa": 66, "percent_change_of_axes_for_1_percent_of_volume": {"a": 0.39, "b": 0.23, "c": 0.31}}, "ground_state": {"method": "r²SCAN", "program": "our DFT code", "energy_above_hull_meV_per_atom": 14, "magnetic_order_without_4f_moments": "none"}, "notes_on_the_results": {"notes": ["The line at 48 cm⁻¹ moves too unevenly on the two sides to have a single slope. Squeezing and stretching give Grüneisen parameters of 3.13 and −0.35. Any other figure for such a line is the mean of the two sides', and counts as no value.", "A separate calculation of its harmonic spectrum, by frozen waves, found no imaginary mode at its own wavevectors."]}, "run_times": {"this_property": ["Our DFT code, r²SCAN relaxation in a fixed cell, 9 runs (18 atoms, 120 k-points): from 27 s (2 steps) to 54 s (5 steps) on 16 vCPUs (AMD EPYC), summing to 6.0 min.", "Our DFT code, r²SCAN DFPT Γ-point phonons with their ground state, 3 runs (18 atoms, 36 k-points): 4.7 to 13 min each on 16 vCPUs, summing to 29 min.", "Together these used 9.3 vCPU-hours."]}}